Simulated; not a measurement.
{"formula": "MnInAlSe4", "space_group": "I-4", "property": "phonon spectrum", "method": {"name": "harmonic phonons by finite displacements in r²SCAN+rVV10", "program": "The DFT code for the forces and phonopy 4.13 for the dynamical matrices, with our own scripts for the force constants, their interpolation and the sums", "known_error": "In our tests of r²SCAN on magnetic insulators, mostly with a U, the highest optical frequency at Γ, without any longitudinal shift, was typically 1% from the measured one and at worst 35% (17 crystals), and the entropy, which lacks the spins' part, up to 22% too low (4). Those tests had phonopy's usual interpolation, and not this one, which hasn't been tested against measurement. It's least sure for the softest sound waves, which it can make too stiff or too soft, and so for the displacements, above all in layers, chains or molecules."}, "notes": ["The force constants are from frozen waves at 8 distinct wavevectors, on a superlattice that is at least 11 Å across.", "Its magnetic state has less symmetry than its space group, as has any distortion that comes with it, which can split modes, and where it makes two kinds of one named point, the softer is listed.", "The LO–TO splitting is from Born charges and ε∞ found by perturbation theory with PBEsol+U, on the crystal as relaxed in PBEsol+U, with a U of 3.9 eV on Mn, so the longitudinal modes and the highest frequency are less sure than the rest.", "The optical frequencies at Γ are without the shift of the longitudinal modes.", "The sums over the modes are given whether or not the crystal survives to each temperature, and leave out anharmonicity, thermal expansion and the spins' part.", "An instability between the calculated wavevectors could be missed, as could a weak one to a uniform strain.", "The Debye temperature is that of a Debye spectrum with the same mean frequency, and can lie far from the usual one, which rests on the sound waves.", "Wavevectors q are in the reciprocal axes of the conventional cell.", "The remaining notes are on the crystal's structure and ground state.", "Without a U, the gap in r²SCAN+rVV10 of a compound with moments on an open d shell can be several times too narrow.", "r²SCAN+rVV10 can choose the wrong magnetic order, or give one to a crystal that really has none."], "structure": {"cell": {"a": 5.818, "c": 10.932}, "sites": [["Mn", "2a", 0, 0, 0], ["In", "2b", 0, 0, 0.5], ["Al", "2c", 0, 0.5, 0.25], ["Se", "8g", 0.2473, 0.2433, 0.1401]], "relaxed_in": "r²SCAN+rVV10", "starting_structure": "a calculated one, made by putting other elements into a structure from the Materials Project or the Crystallography Open Database and relaxing it with the learned potential PET-OMat"}, "values": {"has_imaginary_modes": false, "highest_frequency_cm-1": 381, "optical_frequencies_at_gamma_cm-1": [69, 69, 77, 98, 98, 125, 130, 175, 203, 203, 203, 211, 214, 214, 232, 316, 365, 365], "highest_longitudinal_frequency_at_gamma_cm-1": 381, "frequencies_at_zone_boundary_cm-1": {"q = (1/2, 1/2, 0)": [39, 47, 55, 58, 65, 72, 86, 89, 128, 151, 173, 183, 201, 209, 216, 216, 225, 234, 321, 372, 380], "q = (1/2, 0, 1/2)": [40, 53, 60, 68, 74, 76, 88, 93, 122, 141, 158, 187, 204, 208, 212, 224, 227, 233, 318, 372, 378], "q = (0, 0, 1)": [53, 53, 59, 71, 71, 78, 79, 79, 109, 136, 173, 193, 202, 202, 216, 219, 219, 247, 342, 374, 374]}, "dispersion_cm-1": {"(ζ, 0, 0)": {"ζ = 0": [0, 0, 0, 69, 71, 77, 98, 99, 125, 130, 175, 203, 203, 204, 211, 214, 232, 233, 316, 365, 381], "ζ = 1/4*": [29, 33, 43, 65, 68, 79, 94, 97, 125, 130, 172, 194, 206, 206, 210, 218, 230, 233, 315, 368, 380], "ζ = 1/2*": [47, 50, 58, 60, 74, 81, 85, 95, 122, 139, 163, 184, 203, 211, 214, 224, 225, 232, 319, 372, 378], "ζ = 3/4*": [52, 57, 57, 70, 73, 76, 77, 89, 115, 142, 168, 181, 203, 212, 215, 220, 224, 239, 332, 374, 375], "ζ = 1": [53, 53, 59, 71, 71, 78, 79, 79, 109, 136, 173, 193, 202, 202, 216, 219, 219, 247, 342, 374, 374]}, "(ζ, ζ, 0)": {"ζ = 0": [0, 0, 0, 69, 71, 77, 98, 99, 125, 130, 175, 203, 203, 204, 211, 214, 232, 233, 316, 365, 381], "ζ = 1/8*": [18, 26, 33, 68, 71, 75, 95, 98, 126, 130, 174, 197, 205, 207, 211, 215, 231, 233, 315, 367, 381], "ζ = 1/4*": [33, 47, 57, 61, 71, 71, 85, 96, 127, 134, 174, 190, 205, 208, 213, 216, 227, 234, 316, 371, 378], "ζ = 3/8*": [40, 51, 59, 60, 66, 75, 77, 93, 128, 144, 176, 184, 202, 209, 213, 218, 224, 234, 319, 373, 379], "ζ = 1/2": [39, 47, 55, 58, 65, 72, 86, 89, 128, 151, 173, 183, 201, 209, 216, 216, 225, 234, 321, 372, 380]}, "(0, 0, ζ)": {"ζ = 0": [0, 0, 0, 69, 69, 79, 98, 98, 126, 130, 175, 203, 203, 203, 214, 214, 224, 239, 337, 365, 365], "ζ = 1/4*": [17, 17, 26, 69, 69, 76, 96, 96, 121, 134, 177, 198, 203, 203, 215, 215, 224, 240, 338, 366, 366], "ζ = 1/2*": [33, 33, 50, 70, 70, 70, 90, 90, 115, 137, 181, 189, 203, 203, 217, 217, 222, 243, 339, 369, 369], "ζ = 3/4*": [47, 47, 62, 70, 71, 71, 83, 83, 110, 137, 176, 190, 202, 202, 218, 218, 218, 246, 341, 372, 372], "ζ = 1": [53, 53, 59, 71, 71, 78, 79, 79, 109, 136, 173, 193, 202, 202, 216, 219, 219, 247, 342, 374, 374]}}, "density_of_states": {"bin_width_cm-1": 20, "percent_of_modes": [0, 3, 11, 16, 9, 1, 6, 3, 5, 4, 17, 11, 0, 0, 0, 2, 3, 0, 9, 0]}, "mean_frequency_cm-1": 168, "mean_frequency_by_element_cm-1": {"Mn": 163, "In": 125, "Al": 312, "Se": 144}, "debye_temperature_of_the_mean_frequency_K": 322, "widest_gap_cm-1": 68, "branch_groups": [{"branches": 8, "range_cm-1": [0, 99], "kinetic_energy_percent": {"Se": 61, "In": 21, "Mn": 14}}, {"branches": 10, "range_cm-1": [109, 247], "kinetic_energy_percent": {"Se": 66, "Mn": 19, "In": 13}}, {"branches": 1, "range_cm-1": [315, 342], "kinetic_energy_percent": {"Al": 81, "Se": 18}}, {"branches": 2, "range_cm-1": [365, 381], "kinetic_energy_percent": {"Al": 84, "Se": 16}}], "zero_point_energy_meV_per_atom": 31.2, "vibrational_free_energy_meV_per_atom": {"50 K": 30, "100 K": 25, "200 K": 3, "298 K": -29, "600 K": -172, "1000 K": -420}, "vibrational_entropy_J_per_K_mol_atoms": {"50 K": 5.6, "100 K": 14.1, "200 K": 27.3, "298 K": 36.2, "600 K": 53.0, "1000 K": 65.6}, "isochoric_heat_capacity_J_per_K_mol_atoms": {"50 K": 8.8, "100 K": 15.9, "200 K": 21.5, "298 K": 23.2, "600 K": 24.5, "1000 K": 24.8}, "isochoric_specific_heat_at_298_K_J_per_g_K": 0.317, "mean_on_site_force_constant_N_per_m": {"Mn": 103, "In": 143, "Al": 172, "Se": 125}, "rms_displacement_along_one_axis_at_298_K_Å": {"Mn": 0.124, "In": 0.116, "Al": 0.115, "Se": 0.116}, "rms_displacement_along_one_axis_at_0_K_Å": {"Mn": 0.051, "In": 0.042, "Al": 0.054, "Se": 0.046}, "rms_displacement_by_axis_at_298_K_Å": {"Mn": {"c": 0.13, "perpendicular to c": 0.121}, "In": {"c": 0.12, "perpendicular to c": 0.114}, "Al": {"c": 0.105, "perpendicular to c": 0.119}, "Se": {"c": 0.117, "perpendicular to c": 0.116}}}, "ground_state": {"method": "r²SCAN+rVV10", "program": "dft", "energy_above_hull_meV_per_atom": 0, "magnetic_order": "antiferromagnetic"}, "notes_on_the_results": {"notes": ["For the interpolation, each force constant, apart from the dipoles' part, which is summed by Ewald's method, is shared among its pair's periodic images, with weights that fall as the seventh power of their distance, and the shares are then adjusted to meet Born and Huang's conditions of rotational invariance and zero stress. That leaves the modes at the superlattice's own wavevectors as they were calculated.", "The zone's boundary is listed only where a wave doubles the cell. The softest mode there has 56% of its kinetic energy on Se, 27% on In and 12% on Mn.", "The forces are those of its calculated antiferromagnetic order at 0 K.", "The dispersion's lines are in the reciprocal axes of the conventional cell, and run from Γ up to the wave that doubles the primitive cell. A point with * is interpolated, which is least sure for the lowest branches, and can make a real mode imaginary, or an imaginary one real. At ζ = 0 the longitudinal modes have their shift for that direction. The moments make some equivalent directions unlike. Each line is only one of those, and its indices don't say which."]}, "run_times": {"this_property": ["r²SCAN+rVV10 single point, 190 runs (spin-polarised): from 31 s (14 atoms, 96 k-points) to 1.8 min (28 atoms, 48 k-points) on 16 vCPUs (AMD EPYC), summing to 3.6 h.", "PBEsol+U single point (14 atoms, 32 k-points, spin-polarised): 31 s on 4 vCPUs (AMD EPYC).", "PBEsol+U single point (14 atoms, 126 k-points, spin-polarised): 23 s on 16 vCPUs (AMD EPYC).", "PBEsol+U relaxation (14 atoms, 32 k-points, spin-polarised, 5 steps): 15 s on 16 vCPUs (AMD EPYC).", "PBEsol+U single point with band energies, 2 runs (14 atoms, 126 k-points, spin-polarised): 33 s (bands at 7 k-points) and 64 s (bands at 116 k-points) on 16 vCPUs (AMD EPYC).", "PBEsol+U DFPT permittivity and Born charges with their ground state (14 atoms, 60 k-points, further k-points of its own for the field's response, spin-polarised): 4.4 min on 16 vCPUs (AMD EPYC).", "phonopy, phonon spectrum and thermal properties from given force constants (7 atoms): 2 s on 4 vCPUs (AMD EPYC).", "phonopy, phonon spectrum and thermal properties from given force constants (7 atoms): 14 s on 1 vCPU (Intel Xeon).", "phonopy, phonon density of states from given force constants (7 atoms): 5 s on 1 vCPU (Intel Xeon).", "phonopy, phonon dispersion from given force constants (7 atoms): 1 s on 1 vCPU (Intel Xeon).", "Together these used 59 vCPU-hours."]}}